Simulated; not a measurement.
{"material": "Ni2Si", "structure_type": "δ phase", "space_group": "Pnma (62)", "method": "Plane-wave PAW DFT, on a perfect, fully ordered crystal. r²SCAN, PBEsol and RPBE each relaxed it at 0 K within its space group, and searched its primitive cell for a lower electronic or magnetic state. Each keeps its own lattice. The main method is r²SCAN, whose lattice and moments any further method takes, with no such search. Spin–orbit coupling is left out unless it's named. Each film or square line is a flawless single crystal at 295 K, with the bulk's bands, and with walls that are assumed to scatter every electron diffusely. Grain boundaries, liners, surface states and confinement are left out, so the narrowest widths only show that model's limit. It's solved in the relaxation-time approximation, in which each state takes the transport time of the nearest patch of the Fermi surface in the bulk's full Boltzmann solution for scattering by phonons. A mean is over 192 evenly spread orientations, as for long grains in series.", "lab_check": "This model passed its lab check on elemental metals' films. With diffuse faces the main method differed from 16 measured rises in resistivity of thin single-crystal films, of 6 elemental metals and nearly all from one laboratory, by 39% on average (12 too low), where our limit for passing is 50%, and gave about half of the one magnet's. It differed from 12 less certain values by a factor of 1.5 on average. An earlier study of this model missed a stricter limit on more films. Lines are unchecked. No compound has a firm check.", "conventional_cell_by_method": {"r²SCAN": {"a_A": 4.9316, "b_A": 3.6976, "c_A": 7.0088}, "PBEsol": {"a_A": 4.9138, "b_A": 3.6998, "c_A": 7.0074}, "RPBE": {"a_A": 5.068, "b_A": 3.7582, "c_A": 7.125}}, "primitive_cell_in_r²SCAN": {"vectors_A": [[4.9316, 0.0, 0.0], [0.0, 3.6976, 0.0], [0.0, 0.0, 7.0088]], "fractional_sites": [["Si", 0.7902, 0.25, 0.1144], ["Si", 0.2098, 0.75, 0.8856], ["Si", 0.2902, 0.25, 0.3856], ["Si", 0.7098, 0.75, 0.6144], ["Ni", 0.9576, 0.25, 0.794], ["Ni", 0.0424, 0.75, 0.206], ["Ni", 0.4576, 0.25, 0.706], ["Ni", 0.5424, 0.75, 0.294], ["Ni", 0.8293, 0.25, 0.4401], ["Ni", 0.1707, 0.75, 0.5599], ["Ni", 0.3293, 0.25, 0.0599], ["Ni", 0.6707, 0.75, 0.9401]]}, "largest_difference_from_a_fuller_solution_on_the_Cartesian_axes_at_5_to_20_nm_percent": {"r²SCAN": 1.2, "PBEsol": 1.3, "RPBE": 1.4}, "widths_nm": [2, 3, 4, 5, 7, 10, 15, 20, 30, 50], "mean_resistivity_uohm_cm": {"r²SCAN": {"bulk": 18.0, "film": [45.5, 37.1, 32.7, 29.9, 26.6, 24.0, 21.9, 20.9, 19.9, 19.1], "line": [76.6, 57.5, 47.8, 41.8, 35.0, 29.7, 25.7, 23.7, 21.7, 20.2]}, "PBEsol": {"bulk": 17.4, "film": [44.1, 36.0, 31.7, 29.0, 25.7, 23.2, 21.2, 20.2, 19.2, 18.5], "line": [74.7, 56.0, 46.5, 40.7, 33.9, 28.9, 24.9, 22.9, 21.0, 19.5]}, "RPBE": {"bulk": 21.1, "film": [50.5, 41.5, 36.7, 33.7, 30.1, 27.4, 25.2, 24.1, 23.0, 22.2], "line": [83.1, 62.9, 52.5, 46.2, 39.0, 33.4, 29.1, 27.0, 24.9, 23.3]}}, "least_and_most_of_the_orientations_tried_in_r²SCAN_uohm_cm": {"film": {"5 nm": [25.0, 32.8], "10 nm": [20.9, 26.5], "20 nm": [18.7, 23.2]}, "line": {"5 nm": [34.9, 44.9], "10 nm": [26.3, 32.1], "20 nm": [21.5, 25.9]}}, "by_top_face_in_r²SCAN_uohm_cm": {"(001), with the current along [010]": {"film": {"5 nm": 25.0, "10 nm": 20.9, "20 nm": 18.7}, "line": {"5 nm": 38.8, "10 nm": 27.5, "20 nm": 21.8}}, "(001), with the current at right angles to [010]": {"film": {"5 nm": 25.6, "10 nm": 21.4, "20 nm": 19.2}, "line": {"5 nm": 34.9, "10 nm": 26.3, "20 nm": 21.7}}, "(100), with the current along [010]": {"film": {"5 nm": 29.3, "10 nm": 23.0, "20 nm": 19.7}, "line": {"5 nm": 38.8, "10 nm": 27.5, "20 nm": 21.8}}, "(100), with the current at right angles to [010]": {"film": {"5 nm": 31.5, "10 nm": 25.9, "20 nm": 23.0}, "line": {"5 nm": 44.1, "10 nm": 31.9, "20 nm": 25.8}}, "(010), with the current along [100]": {"film": {"5 nm": 26.0, "10 nm": 22.1, "20 nm": 19.7}, "line": {"5 nm": 34.9, "10 nm": 26.3, "20 nm": 21.7}}, "(010), with the current at right angles to [100]": {"film": {"5 nm": 32.0, "10 nm": 26.2, "20 nm": 23.2}, "line": {"5 nm": 44.1, "10 nm": 31.9, "20 nm": 25.8}}, "(110), with the current along [1-10]": {"film": {"5 nm": 30.3, "10 nm": 23.5, "20 nm": 20.1}, "line": {"5 nm": 39.0, "10 nm": 27.7, "20 nm": 22.1}}, "(110), with the current at right angles to [1-10]": {"film": {"5 nm": 32.7, "10 nm": 26.4, "20 nm": 23.2}, "line": {"5 nm": 44.4, "10 nm": 32.1, "20 nm": 25.9}}, "(101), with the current along [010]": {"film": {"5 nm": 29.0, "10 nm": 22.7, "20 nm": 19.5}, "line": {"5 nm": 39.2, "10 nm": 27.8, "20 nm": 22.0}}, "(101), with the current at right angles to [010]": {"film": {"5 nm": 32.8, "10 nm": 25.9, "20 nm": 22.4}, "line": {"5 nm": 44.5, "10 nm": 31.6, "20 nm": 25.2}}, "(011), with the current along [100]": {"film": {"5 nm": 26.8, "10 nm": 22.3, "20 nm": 19.8}, "line": {"5 nm": 35.2, "10 nm": 26.5, "20 nm": 21.9}}, "(011), with the current at right angles to [100]": {"film": {"5 nm": 32.7, "10 nm": 26.2, "20 nm": 22.7}, "line": {"5 nm": 43.6, "10 nm": 31.5, "20 nm": 25.3}}, "(111), with the current along [1-10]": {"film": {"5 nm": 29.6, "10 nm": 23.2, "20 nm": 19.9}, "line": {"5 nm": 39.1, "10 nm": 27.8, "20 nm": 22.1}}, "(111), with the current at right angles to [1-10]": {"film": {"5 nm": 32.6, "10 nm": 26.2, "20 nm": 22.9}, "line": {"5 nm": 44.4, "10 nm": 31.9, "20 nm": 25.6}}}, "mean_resistivity_of_a_10_nm_line": {"range_across_methods_as_percent_of_their_mean": 15.0, "over_copper's_in_the_same_functional": {"r²SCAN": 3.66, "PBEsol": 3.59, "RPBE": 3.85}}, "mean_resistivity_of_a_5_nm_line": {"range_across_methods_as_percent_of_their_mean": 13.0, "over_copper's_in_the_same_functional": {"r²SCAN": 2.88, "PBEsol": 2.83, "RPBE": 3.0}}, "run_times": ["r²SCAN relaxation of the crystal, with a search for lower electronic states, in the DFT code (12 atoms): 155 s on 16 vCPUs (AMD EPYC).", "PBEsol relaxation of the crystal, with a search for lower electronic states, in the DFT code (12 atoms): 88 s on 32 vCPUs (AMD EPYC).", "RPBE relaxation of the crystal, with a search for lower electronic states, in the DFT code (12 atoms): 70 s on 32 vCPUs (AMD EPYC).", "r²SCAN phonons and phonon-limited resistivity, in the DFT code (12 atoms): 3,126 s on 32 vCPUs (AMD EPYC).", "PBEsol phonons and phonon-limited resistivity, in the DFT code (12 atoms): 1,560 s on 32 vCPUs (AMD EPYC).", "RPBE phonons and phonon-limited resistivity, in the DFT code (12 atoms): 1,665 s on 32 vCPUs (AMD EPYC)."]}